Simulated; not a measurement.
{"formula": "Cs2Cd3Te4", "space_group": "Ibam", "property": "the gap, split-off energies, and Rashba and valley splittings of an insulator", "method": {"name": "a study of the band edges with spin–orbit coupling, starting from the crystal as relaxed in r²SCAN+rVV10", "program": "dft", "settings": {"functional": "r2SCAN"}, "run_in": "r²SCAN with spin–orbit coupling", "as_run": ["The DFT code calculated the crystal again in r²SCAN with spin–orbit coupling, self-consistently and with no atom moved."], "in_general": "The DFT code finds the band edges self-consistently with spin–orbit coupling, on the ground state's structure. A Rashba or other linear coefficient is half the slope at which the spins' branches part, from where time reversal joins them. In r²SCAN, split-off energies lie typically 5% under the measurements in Carrier and Wei (arXiv:cond-mat/0403409). One giant Rashba splitting matches Sakano's photoemission (arXiv:1205.3005). The gaps are too narrow. The DFT code gives the levels and spins. Our own scripts take their differences and slopes, and take the crystal field out of a split-off energy by Hopfield's model."}, "notes": ["The DFT code calculated the crystal again in r²SCAN with spin–orbit coupling, self-consistently and with no atom moved.", "The crystal has an inversion, which with time reversal keeps every level twofold, so no band's spins are split."], "structure": {"cell": {"a": 6.716, "b": 13.124, "c": 15.493}, "sites": [["Cs", "8j", 0.2309, 0.3779, 0], ["Cd", "4a", 0, 0, 0.25], ["Cd", "8g", 0, 0.2719, 0.25], ["Te", "16k", 0.2267, 0.8699, 0.3595]], "relaxed_in": "r²SCAN+rVV10", "starting_structure": "a measured one from the Crystallography Open Database"}, "values": {"band_gap_with_spin–orbit_coupling_in_r²SCAN_in_eV": 2.01, "split-off_energy_of_the_valence_edge_in_r²SCAN_in_eV": null, "spin_splitting_at_the_valence_edge_in_r²SCAN_in_meV": 0, "linear_coefficient_of_the_valence_edge's_spin_splitting_in_r²SCAN_in_eV_Å": 0, "share_of_Rashba's_pattern_in_the_valence_edge's_spins_in_r²SCAN_in_%": 0, "share_of_the_valence_edge's_spins_on_one_axis_in_r²SCAN_in_%": null, "overall_share_of_the_valence_edge's_spins_on_one_axis_in_r²SCAN_in_%": null, "split-off_energy_of_the_conduction_edge_in_r²SCAN_in_eV": null, "spin_splitting_at_the_conduction_edge_in_r²SCAN_in_meV": 0, "linear_coefficient_of_the_conduction_edge's_spin_splitting_in_r²SCAN_in_eV_Å": 0, "share_of_Rashba's_pattern_in_the_conduction_edge's_spins_in_r²SCAN_in_%": 0, "share_of_the_conduction_edge's_spins_on_one_axis_in_r²SCAN_in_%": null, "overall_share_of_the_conduction_edge's_spins_on_one_axis_in_r²SCAN_in_%": null, "valley_splitting_of_the_valence_edge_in_r²SCAN_in_meV": 0}, "notes_on_the_results": {"notes": ["Band gap with the coupling: 2.01 eV, direct, at Γ, against 2.22 eV without it.", "Without the coupling, the valence edge at Γ has three levels within 160 meV. With it, the second pair of levels there lies 105 meV lower than the first, and the third 780 meV lower. The closest fit to one threefold level has a split-off energy of 719 meV. That doesn't count as a value, since without the coupling another level lies 516 meV lower, and the coupling here may be strong enough to mingle the two.", "Without the coupling, the conduction edge isn't a threefold level that lies clear of the other bands, so it gets no split-off energy."]}, "run_times": {"this_calculation": ["r²SCAN single point, 2 runs (18 atoms): 29 s (24 k-points) and 46 s (72 k-points) on 4 vCPUs (Intel Xeon).", "r²SCAN single point with band energies (18 atoms, 24 k-points, bands at 29 k-points): 10 s on 16 vCPUs (AMD EPYC).", "r²SCAN single point with band energies (18 atoms, 24 k-points, bands at 4 k-points): 19 s on 4 vCPUs (Intel Xeon).", "r²SCAN+SOC single point with band energies (18 atoms, 24 k-points, with a search for the band edges over many further k-points): 31 s on 16 vCPUs (Intel Xeon).", "Together these used 17 vCPU-minutes."]}}